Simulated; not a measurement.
{"formula": "Zn3P2S8", "space_group": "P-4n2", "property": "relaxed structure and ground state", "method": {"name": "r²SCANh", "program": "dft", "in_general": "The crystal is relaxed with density functional theory in a plane-wave PAW code, using r²SCANh, a hybrid of r²SCAN with a tenth of exact exchange, with spin. DFT starts from a learned potential's guess (PET-MAD or PET-OMat) where that lies near the starting structure, and from the starting structure too where the guess goes far. A few collinear magnetic orders are tried wherever a moment survives, and the relaxation keeps the starting symmetry unless such an order lowers it. All this is at 0 K, for perfectly ordered crystals, without zero-point energy, spin–orbit coupling, a Hubbard U or long-range dispersion forces. Here r²SCAN relaxes each crystal first and searches its magnetic orders. r²SCANh then relaxes it again on a coarser k-mesh, and its energy is corrected to the usual mesh by the change that r²SCAN shows between the two. That leaves an error of about 2 meV per atom in an insulator, and up to 20 in a metal. Where both functionals give a crystal no moments and a gap of over 0.15 eV, and r²SCAN shows that the coarser mesh displaces its structure, that is corrected in the same way."}, "structure": {"cell": {"a": 7.834, "c": 9.091}, "sites": [["Zn", "2a", 0, 0, 0], ["Zn", "4h", 0, 0.5, 0.0161], ["P", "4f", 0.2426, 0.2574, 0.25], ["S", "8i", 0.0243, 0.7483, 0.8623], ["S", "8i", 0.0318, 0.2369, 0.3744]], "relaxed_in": "r²SCANh", "starting_structure": "a measured one from the Crystallography Open Database", "before_relaxation": {"space_group": "P-4n2", "cell": {"a": 7.823, "c": 9.053}, "sites": [["Zn", "2a", 0, 0, 0], ["Zn", "4h", 0, 0.5, 0.0191], ["P", "4f", 0.2446, 0.2554, 0.25], ["S", "8i", 0.0216, 0.747, 0.8615], ["S", "8i", 0.0325, 0.234, 0.374]]}}, "values": {"volume_Å3_per_atom": 21.46, "density_g_per_cm3": 3.06, "formation_energy_eV_per_atom": -0.609, "band_gap_eV": 3.42, "least_direct_gap_eV": 3.42, "magnetic_order": "none"}, "measured": ["Measured at an unlisted temperature: a = 7.823 Å and c = 9.053 Å (Jörgens et al., Zeitschrift für anorganische und allgemeine Chemie 628, 1765, 2002; COD 1531661). The relaxed volume is 0.7% larger. In the measured cell, the relaxed fractional coordinates put every atom within 0.03 Å of its measured place."], "notes_on_the_results": {"notes": ["Relaxed Zn₃P₂S₈: space group P-4n2, 26 atoms in the primitive cell, 21.46 Å³ per atom, 3.06 g/cm³", "Neighbours: Zn1 has 4 S at 2.34 Å [ZnS₄ tetrahedron, angles 107 to 115°]. Zn2 has 4 S (2 at 2.30 and 2 at 2.40 Å) [ZnS₄ tetrahedron, angles 104 to 129°]. P has 4 S (2 at 2.01 and 2 at 2.09 Å). S1 has 1 P at 2.09 Å and 2 Zn at 2.34 and 2.40 Å. S2 has 1 P at 2.01 Å and 1 Zn at 2.30 Å (P–S–Zn 105°). The shortest Zn–Zn distance is 3.92 Å.", "Formation energy: −0.609 eV per atom, from hcp Zn (space group P6_3/mmc), black P (space group Cmce; measured enthalpies usually start from red P or else from white P, which lies higher) and orthorhombic S₈ (space group Fddd).", "Magnetism: no moments.", "r²SCAN had relaxed the crystal to 21.47 Å³ per atom.", "Band gap (r²SCANh): 3.42 eV, direct, at Γ. On this structure r²SCAN's gap is 2.76 eV, and direct."]}, "run_times": {"this_calculation": ["The learned potential PET-MAD, first guess at the structure, which DFT may not use (26 atoms): 10 s on 4 vCPUs (AMD EPYC).", "r²SCAN single point, 4 runs (26 atoms): from 7 s (8 k-points) to 33 s (3×3×3 k-mesh, spin-polarised) on 4 vCPUs (AMD EPYC), summing to 88 s.", "r²SCAN relaxation (26 atoms, 3×3×3 k-mesh, 5 steps): 11 s on 16 vCPUs (AMD EPYC).", "r²SCANh relaxation (26 atoms, 8 k-points, 5 steps): 2.4 min on 16 vCPUs (Intel Xeon).", "r²SCAN single point with band energies (26 atoms, 3×3×3 k-mesh, bands at 29 k-points): 13 s on 16 vCPUs (AMD EPYC).", "r²SCAN single point with band energies (26 atoms, 3×3×3 k-mesh, bands at 3 k-points): 12 s on 4 vCPUs (AMD EPYC).", "r²SCANh single point with band energies (26 atoms, 3×3×3 k-mesh, bands at 1 k-point): 35 s on 16 vCPUs (AMD EPYC).", "Together these used 61 vCPU-minutes."]}}